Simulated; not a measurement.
{"material": "amorphous Hf₀.₆Sc₀.₄O₁.₈ on monolayer MoTe₂", "family": "amorphous insulators on monolayer channels", "design": {"channel": "MoTe2", "host": "Hf", "guest": "Sc", "share": 0.4, "nitrogen": 0}, "what": "one cell of amorphous Hf₀.₆Sc₀.₄O₁.₈", "formula": "Hf21Sc14O63", "method": "Quenched from the melt with the learned potential PET-MAD, which also gave the vibrations, and relaxed with its cell in r²SCAN (our DFT code). The gap with vibrations is from one snapshot, so its difference from the gap at rest is noisy. A gap is at Γ. It passes over one filled level for every 20 anions, and up to as many empty ones that are spread over fewer than ten atoms. The optical permittivity is from r²SCAN in VASP.", "check_against_measurements": {"summary": "This method failed its check, against 20 barriers for holes by photoemission on MoS₂ and WS₂ of one or more layers. A change of insulator was 1.31 eV off (root mean square), where 0.5 was allowed and predicting no change gives 1.28. The values were 1.0 eV off, and the worst, one each of TiO₂ and ZnO, 2.5 eV. Three changes of channel on silica were 0.95 eV off, against 0.57. Six conduction edges by internal photoemission were from 0.4 eV too low to 1.4 eV too high. These figures are from before hydrogen was tethered to the anions in the melt. The channel's gap, which the barrier for electrons subtracts, is unchecked, as are the density, the permittivity and the bonds.", "properties": {}}, "caveats": ["By our own rule, a cell is partly crystallised if its cations' strongest Bragg peak is over half a perfect crystal's. Glassy ones have 0.15 to 0.4 of it, and some lie between.", "The hybrid's gaps of these glasses can miss those of real films by about 2 eV either way. Silica's is 9.9 eV against a measured 8.9 (Afanas'ev and Stesmans, 2000)."], "quench_ps": 13.8, "partly_crystallised": false, "density_g_cm3": 7.111, "optical_permittivity_zz": 4.174, "gap_ev": {"r2scan": 4.334, "hse06": 5.53, "dielectric_dependent_pbe0": 6.191, "dielectric_dependent_pbe0_with_vibrations": 5.945}, "cations": {"Hf": {"anions_around": 6.19, "median_bond_angstrom": 2.098}, "Sc": {"anions_around": 6.071, "median_bond_angstrom": 2.127}}, "largest_force_left_ev_angstrom": 0.046, "structure_from_learned_potential": {"lattice_angstrom": [[10.865, 0.0, 0.0], [0.0, 10.865, 0.0], [0.0, 0.0, 10.865]], "sites_fractional": [["O", 0.2092, 0.51, 0.0828], ["Hf", 0.0706, 0.838, 0.2421], ["Hf", 0.7745, 0.013, 0.7167], ["Hf", 0.8813, 0.6123, 0.3423], ["O", 0.8635, 0.3041, 0.5359], ["O", 0.9136, 0.1252, 0.7723], ["O", 0.9578, 0.6864, 0.1746], ["Hf", 0.1815, 0.6014, 0.6995], ["Hf", 0.1668, 0.4372, 0.4523], ["Sc", 0.8091, 0.7808, 0.0623], ["O", 0.0316, 0.6959, 0.6621], ["O", 0.2585, 0.6041, 0.5261], ["Hf", 0.4915, 0.4649, 0.4254], ["Sc", 0.5981, 0.5693, 0.1112], ["O", 0.6519, 0.7035, 0.9827], ["O", 0.6536, 0.1593, 0.0151], ["O", 0.958, 0.7689, 0.3877], ["O", 0.1772, 0.0285, 0.9387], ["Hf", 0.5926, 0.7846, 0.2926], ["O", 0.2419, 0.0469, 0.2683], ["Sc", 0.4273, 0.8708, 0.7401], ["Hf", 0.8628, 0.9267, 0.4423], ["O", 0.5638, 0.4376, 0.2588], ["O", 0.5719, 0.1178, 0.423], ["O", 0.0384, 0.8696, 0.8277], ["Sc", 0.9709, 0.0115, 0.9268], ["O", 0.6518, 0.4082, 0.7859], ["O", 0.3741, 0.1589, 0.9437], ["O", 0.4731, 0.7759, 0.5977], ["Hf", 0.7988, 0.4945, 0.8852], ["O", 0.9275, 0.9285, 0.1107], ["O", 0.8955, 0.6615, 0.9319], ["Sc", 0.6153, 0.3029, 0.1328], ["O", 0.7729, 0.5657, 0.4837], ["O", 0.4297, 0.9778, 0.1243], ["O", 0.483, 0.7145, 0.1551], ["Hf", 0.5402, 0.1404, 0.8714], ["O", 0.434, 0.2602, 0.7566], ["O", 0.107, 0.2601, 0.4711], ["O", 0.6711, 0.8942, 0.1457], ["O", 0.2139, 0.7547, 0.3113], ["Sc", 0.1973, 0.8351, 0.9101], ["O", 0.7512, 0.2443, 0.2361], ["O", 0.1153, 0.4348, 0.6358], ["O", 0.6287, 0.1292, 0.7027], ["Hf", 0.0548, 0.2919, 0.9974], ["O", 0.5661, 0.5321, 0.5968], ["O", 0.3832, 0.7771, 0.922], ["Hf", 0.7416, 0.199, 0.4167], ["O", 0.698, 0.838, 0.6929], ["O", 0.6258, 0.3277, 0.5057], ["Sc", 0.2816, 0.0925, 0.0843], ["O", 0.4393, 0.2206, 0.1919], ["O", 0.7291, 0.6574, 0.2267], ["O", 0.1938, 0.2613, 0.1089], ["O", 0.4499, 0.4654, 0.0391], ["O", 0.3887, 0.0458, 0.6934], ["O", 0.1443, 0.7848, 0.0761], ["Hf", 0.0072, 0.2625, 0.6622], ["O", 0.5432, 0.9571, 0.8722], ["O", 0.9124, 0.898, 0.6238], ["O", 0.0264, 0.9884, 0.3673], ["O", 0.3173, 0.438, 0.338], ["O", 0.1198, 0.2691, 0.8283], ["Hf", 0.5248, 0.8492, 0.0241], ["Sc", 0.4737, 0.4352, 0.7258], ["Hf", 0.7507, 0.4325, 0.6197], ["Sc", 0.792, 0.0732, 0.1379], ["O", 0.9368, 0.1644, 0.039], ["Hf", 0.1691, 0.0832, 0.4474], ["Sc", 0.2598, 0.1443, 0.7946], ["O", 0.8144, 0.9202, 0.8863], ["Hf", 0.6451, 0.7036, 0.5816], ["O", 0.3463, 0.136, 0.4577], ["Hf", 0.0588, 0.6081, 0.0387], ["O", 0.1261, 0.095, 0.6421], ["Hf", 0.4764, 0.1872, 0.5805], ["O", 0.7848, 0.0342, 0.3155], ["O", 0.5034, 0.6529, 0.3998], ["Hf", 0.4316, 0.0653, 0.3024], ["O", 0.9622, 0.4477, 0.0011], ["O", 0.8035, 0.0744, 0.5405], ["O", 0.3444, 0.5395, 0.7916], ["O", 0.8893, 0.3911, 0.757], ["O", 0.4553, 0.8886, 0.3632], ["O", 0.3964, 0.3608, 0.5546], ["Sc", 0.8799, 0.7604, 0.7645], ["O", 0.1573, 0.6411, 0.8865], ["O", 0.0243, 0.5006, 0.3613], ["O", 0.713, 0.8072, 0.4367], ["Sc", 0.3331, 0.3814, 0.1625], ["Sc", 0.0997, 0.8811, 0.6487], ["Hf", 0.3303, 0.7661, 0.449], ["O", 0.2521, 0.7993, 0.7252], ["O", 0.2238, 0.907, 0.5079], ["O", 0.7076, 0.4389, 0.035], ["O", 0.7692, 0.6078, 0.7203], ["Sc", 0.3368, 0.5926, 0.9658]]}, "structure_after_r2scan": {"lattice_angstrom": [[10.632, -0.368, -0.109], [-0.368, 10.816, 0.142], [-0.109, 0.142, 10.952]], "sites_fractional": [["O", 0.2021, 0.4945, 0.0792], ["Hf", 0.0923, 0.8599, 0.2425], ["Hf", 0.7612, 0.0052, 0.7209], ["Hf", 0.8819, 0.6225, 0.3471], ["O", 0.8562, 0.3127, 0.5402], ["O", 0.9076, 0.1206, 0.7786], ["O", 0.9573, 0.6852, 0.1782], ["Hf", 0.1757, 0.6032, 0.7062], ["Hf", 0.1597, 0.4407, 0.4574], ["Sc", 0.8189, 0.7828, 0.0672], ["O", 0.0201, 0.6884, 0.6721], ["O", 0.248, 0.6038, 0.5316], ["Hf", 0.4852, 0.4615, 0.4229], ["Sc", 0.5965, 0.5741, 0.1059], ["O", 0.6523, 0.715, 0.9831], ["O", 0.6723, 0.1715, 0.0212], ["O", 0.9624, 0.7842, 0.3876], ["O", 0.1901, 0.026, 0.9337], ["Hf", 0.5871, 0.7846, 0.2836], ["O", 0.2366, 0.0109, 0.25], ["Sc", 0.4467, 0.8731, 0.7327], ["Hf", 0.8616, 0.9319, 0.4438], ["O", 0.5433, 0.4355, 0.2514], ["O", 0.5668, 0.1072, 0.4292], ["O", 0.0407, 0.8708, 0.8267], ["Sc", 0.9801, 0.0138, 0.9266], ["O", 0.638, 0.3764, 0.7977], ["O", 0.4026, 0.1548, 0.9367], ["O", 0.4605, 0.7664, 0.592], ["Hf", 0.8031, 0.4825, 0.8903], ["O", 0.9427, 0.9347, 0.1125], ["O", 0.8966, 0.6565, 0.941], ["Sc", 0.6234, 0.3013, 0.1422], ["O", 0.7714, 0.5707, 0.4916], ["O", 0.4481, 0.9764, 0.1248], ["O", 0.4799, 0.7153, 0.1434], ["Hf", 0.5702, 0.178, 0.8616], ["O", 0.4251, 0.2527, 0.7444], ["O", 0.0946, 0.2597, 0.4812], ["O", 0.6866, 0.8988, 0.1439], ["O", 0.2089, 0.7407, 0.3085], ["Sc", 0.2037, 0.8354, 0.9066], ["O", 0.7612, 0.2558, 0.2488], ["O", 0.1076, 0.4325, 0.6414], ["O", 0.6327, 0.1398, 0.6871], ["Hf", 0.077, 0.304, 0.9962], ["O", 0.5622, 0.5234, 0.6015], ["O", 0.3952, 0.7914, 0.9109], ["Hf", 0.7404, 0.1977, 0.4242], ["O", 0.6659, 0.8323, 0.6994], ["O", 0.6165, 0.328, 0.4971], ["Sc", 0.3016, 0.0925, 0.0755], ["O", 0.4433, 0.2121, 0.19], ["O", 0.7237, 0.6612, 0.2318], ["O", 0.2126, 0.2504, 0.1059], ["O", 0.4452, 0.4694, 0.03], ["O", 0.383, 0.0362, 0.6751], ["O", 0.1509, 0.7888, 0.0751], ["Hf", 0.9992, 0.2618, 0.666], ["O", 0.5754, 0.9839, 0.8616], ["O", 0.895, 0.886, 0.6283], ["O", 0.0208, 0.01, 0.3622], ["O", 0.3066, 0.4378, 0.3386], ["O", 0.1285, 0.263, 0.8293], ["Hf", 0.5431, 0.8673, 0.0128], ["Sc", 0.4569, 0.4326, 0.7259], ["Hf", 0.7446, 0.4313, 0.6228], ["Sc", 0.8067, 0.0823, 0.1442], ["O", 0.9535, 0.1694, 0.0369], ["Hf", 0.1607, 0.0895, 0.4593], ["Sc", 0.2672, 0.1379, 0.7915], ["O", 0.8199, 0.908, 0.8885], ["Hf", 0.6329, 0.7016, 0.5748], ["O", 0.3392, 0.1453, 0.4346], ["Hf", 0.0581, 0.6095, 0.0494], ["O", 0.1235, 0.0858, 0.6434], ["Hf", 0.4694, 0.1858, 0.5727], ["O", 0.7773, 0.0397, 0.3203], ["O", 0.5069, 0.6479, 0.4017], ["Hf", 0.4287, 0.0546, 0.3005], ["O", 0.9628, 0.4426, 0.9978], ["O", 0.8141, 0.0756, 0.5468], ["O", 0.3402, 0.5416, 0.7953], ["O", 0.883, 0.3828, 0.7594], ["O", 0.4528, 0.8802, 0.3612], ["O", 0.3815, 0.3597, 0.553], ["Sc", 0.8734, 0.7556, 0.7761], ["O", 0.1569, 0.6416, 0.893], ["O", 0.0155, 0.5046, 0.3689], ["O", 0.707, 0.8101, 0.4352], ["Sc", 0.3428, 0.3825, 0.1675], ["Sc", 0.093, 0.8729, 0.6496], ["Hf", 0.3168, 0.7691, 0.4528], ["O", 0.2514, 0.7963, 0.719], ["O", 0.2071, 0.9041, 0.4978], ["O", 0.705, 0.4456, 0.0409], ["O", 0.761, 0.596, 0.7346], ["Sc", 0.338, 0.5991, 0.9674]]}, "run_times": ["r²SCAN and HSE06 on the channel in our DFT code, 2 runs (3 to 12 atoms): 17 to 235 s each on 16 vCPUs (AMD EPYC, Intel Xeon).", "melt, quench and vibrations of the glass with PET-MAD, 6 runs (98 atoms): 1,134 to 1,281 s each on 4 vCPUs (Intel Xeon).", "r²SCAN relaxation of the glass in our DFT code, 6 runs (98 atoms): 154 to 332 s each on 16 vCPUs (AMD EPYC, Intel Xeon).", "levels of the glass in our DFT code, once with HSE06 and twice with dielectric-dependent PBE0, 6 runs (98 atoms): 350 to 711 s each on 16 vCPUs (AMD EPYC, Intel Xeon).", "melt and quench of the film with PET-MAD, 16 runs (152 atoms): 2,460 to 2,853 s each on 4 vCPUs (AMD EPYC).", "relaxation of the sheet on the film with PET-MAD and D3, 16 runs (188 atoms): 469 to 1,089 s each on 4 vCPUs (AMD EPYC).", "r²SCAN+rVV10 relaxation of the stack in our DFT code, 16 runs (188 atoms): 131 to 362 s each on 16 vCPUs (AMD EPYC, Intel Xeon)."]}